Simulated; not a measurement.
{"formula": "MnFeSi", "space_group": "P-62m", "property": "relaxed structure and formation energy", "method": {"name": "r²SCAN", "program": "dft", "known_error": "On magnetic metals in our tests, it missed measured formation enthalpies by 0.08 eV per atom and volumes by 2% on average. Its competing phases and elements may have used one too. Put on one zero, their energies agreed within 0.13 meV per atom in nine of ten, but about one magnetic run in fifty ended in another state."}, "notes": ["A learned potential took the relaxation's first steps, and DFT finished it. No distortion of lower symmetry was looked for, except any that an order of spins or orbitals brings, so the crystal may be unstable against one.", "The hull is built from a list of measured and predicted phases of these elements, in the same method. Most of those were relaxed by a learned potential and then loosely by DFT, which in a few left the potential's cell as it was.", "In our tests the cohesive energies of 22 transition metals missed by 0.4 eV per atom on average, and a compound carries its elements' errors in proportion.", "The states at the Fermi level are averaged over about 0.1 eV.", "A label such as Si1 counts that element's sites, in the structure's order.", "The formation energy is relative to antiferromagnetic δ-Mn (lower in r²SCAN than its usual form), ferromagnetic bcc Fe and diamond Si.", "r²SCAN puts the magnetic metals Cr, Fe and Co too low in energy beside many of their compounds, so one that has been made can seem unstable, most of all where that element is among its competing phases. In our tests, the formation energies of CoSb, Co₂P, Zr₂Co, HfCo₂, FeGe, FeSi and Cr₃Si lay about 0.1 to 0.2 eV per atom above measured ones, but those of Pt's alloys with Cr or Fe (CrPt₃, FePt, FePt₃ and Fe₃Pt) lay about as far below.", "r²SCAN can give a metal moments that are too large, or that the real one lacks, and can choose the wrong order.", "r²SCAN's large moments on Mn made several metals' volumes over 5% too large in our tests."], "values": {"formation_energy_eV_per_atom": -0.34, "energy_above_hull_meV_per_atom": 12, "cohesive_energy_eV_per_atom": 4.53, "band_gap_eV": 0.0, "states_at_fermi_level_per_eV_per_atom": 0.52, "unenhanced_sommerfeld_coefficient_mJ_per_K2_per_mol_of_atoms": 1.22, "density_g_per_cm3": 6.36, "volume_Å3_per_atom": 12.08, "magnetic_order": "ferromagnetic", "kind_of_order_is_decided_in_this_method": true, "net_moment_μB_per_formula_unit": 4.97, "dimensions_of_bonding": 3, "is_polar": false, "nearest_neighbours_Å": {"Fe–Si": 2.3, "Mn–Si": 2.5}, "neighbours": {"Mn": "5 Si at 2.50 Å, 6 Fe (2 at 2.67 and 4 at 2.69 Å) and 2 Mn at 3.07 Å", "Fe": "4 Si (2 at 2.30 and 2 at 2.37 Å) and 6 Mn (2 at 2.67 and 4 at 2.69 Å)", "Si1": "6 Fe at 2.30 Å and 3 Mn at 2.50 Å", "Si2": "3 Fe at 2.37 Å and 6 Mn at 2.50 Å"}, "shortest_distances_of_other_pairs_Å": {"Fe–Fe": 2.97, "Si–Si": 3.07}, "lowest_mixture_of_other_formulas": [{"formula": "Mn3Fe2Si3", "space_group": "P6_3/mcm", "share_of_atoms": 0.825, "formation_energy_eV_per_atom": -0.366, "structure_is_from": "OQMD"}, {"formula": "Fe8Si", "space_group": "C2/m", "share_of_atoms": 0.143, "formation_energy_eV_per_atom": -0.115, "structure_is_from": "our own calculations"}, {"formula": "Mn3Si", "space_group": "I4/mmm", "share_of_atoms": 0.032, "formation_energy_eV_per_atom": -0.283, "structure_is_from": "our own calculations"}], "energy_above_that_mixture_meV_per_atom": -13}, "structure": {"cell": {"a": 6.389, "c": 3.075}, "sites": [["Mn", "3f", 0.3907, 0, 0], ["Fe", "3g", 0.7318, 0, 0.5], ["Si", "1a", 0, 0, 0], ["Si", "2d", "1/3", "2/3", 0.5]], "relaxed_in": "r²SCAN", "before_relaxation": {"source": "a calculated one from the Open Quantum Materials Database", "space_group": "P-62m", "cell": {"a": 6.228, "c": 3.152}, "sites": [["Mn", "3f", 0.4013, 0, 0], ["Fe", "3g", 0.7396, 0, 0.5], ["Si", "1a", 0, 0, 0], ["Si", "2d", "1/3", "2/3", 0.5]]}}, "notes_on_the_results": {"notes": ["The crystal lies 12 meV per atom above another structure of this formula, one built by analogy with a form of MnNiSi, in space group Pnma. That structure has a formation energy of −0.352 eV per atom and 12.2 Å³ per atom, and is listed with 12 atoms in its primitive cell. On its own mesh of k-points, that structure's gap is zero in r²SCAN."]}, "run_times": {"relaxation_and_ground_state": ["The learned potential PET-OMat, first guess at the structure, which DFT may not use (9 atoms): 9 s on 4 vCPUs (AMD EPYC).", "r²SCAN single point, 13 runs (9 atoms, spin-polarised): from 13 s (128 k-points) to 44 s (1,024 k-points) on 4 vCPUs (AMD EPYC), summing to 5.8 min.", "r²SCAN single point, 6 runs (18 atoms, spin-polarised): from 11 s (252 k-points, light settings) to 36 s (324 k-points, light settings) on 16 vCPUs (AMD EPYC), summing to 2.2 min.", "r²SCAN relaxation, 3 runs (spin-polarised): from 13 s (9 atoms, 432 k-points, 5 steps) to 32 s (18 atoms, 180 k-points, 6 steps) on 16 vCPUs (AMD EPYC), summing to 71 s.", "r²SCAN single point with band energies (9 atoms, 1,024 k-points, bands at 200 k-points, spin-polarised): 27 s on 16 vCPUs (AMD EPYC).", "Together these used 85 vCPU-minutes."]}}